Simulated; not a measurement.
{"formula": "Ti4Ta2C3As3", "space_group": "C2/c", "property": "relaxed structure and formation energy", "method": {"name": "r²SCAN", "program": "dft", "known_error": "On compounds other than oxides and halides in our tests, it missed measured formation enthalpies by 0.06 eV per atom and volumes by 1.6% on average. Its competing phases and elements may have used any of our builds. Put on one zero, their energies agreed within 0.13 meV per atom in nine of ten, but about one magnetic run in fifty ended in another state."}, "notes": ["A learned potential took the relaxation's first steps, and DFT finished it. No distortion of lower symmetry was looked for, except any that an order of spins or orbitals brings, so the crystal may be unstable against one.", "The values with spin–orbit coupling rest on a further run, with no atom moved. All the others leave it out.", "The hull is built from a list of measured and predicted phases of these elements, in the same method. Most of those were relaxed by a learned potential and then loosely by DFT, which in a few left the potential's cell as it was.", "In our tests the cohesive energies of 22 transition metals missed by 0.4 eV per atom on average, and a compound carries its elements' errors in proportion.", "The states at the Fermi level are averaged over about 0.1 eV.", "A label such as Ti1 counts that element's sites, in the structure's order.", "The formation energy is relative to ω-Ti (lower in r²SCAN than its usual form), bcc Ta, graphite and black As (not its usual form).", "Our list of phases has no other structure of this formula, so none was compared."], "structure": {"cell": {"a": 9.772, "b": 5.644, "c": 12.235, "beta": 105.45}, "sites": [["Ti", "8f", 0.1154, 0.0796, 0.0963], ["Ti", "8f", 0.2161, 0.0855, 0.4037], ["Ta", "8f", 0.0531, 0.4151, 0.904], ["C", "4c", 0.25, 0.25, 0], ["C", "8f", 0.0836, 0.2493, 0.5], ["As", "4e", 0, 0.9251, 0.25], ["As", "8f", 0.1708, 0.4125, 0.25]], "relaxed_in": "r²SCAN", "before_relaxation": {"source": "a calculated one from the Open Quantum Materials Database", "space_group": "C2/c", "cell": {"a": 9.741, "b": 5.625, "c": 12.394, "beta": 105.22}, "sites": [["Ti", "8f", 0.115, 0.0797, 0.095], ["Ti", "8f", 0.2166, 0.0855, 0.405], ["Ta", "8f", 0.0532, 0.4151, 0.9044], ["C", "4c", 0.25, 0.25, 0], ["C", "8f", 0.0834, 0.2498, 0.5], ["As", "4e", 0, 0.9272, 0.25], ["As", "8f", 0.1718, 0.4117, 0.2501]]}}, "values": {"formation_energy_eV_per_atom": -0.95, "energy_above_hull_meV_per_atom": 7, "cohesive_energy_eV_per_atom": 6.46, "band_gap_eV": 0.0, "states_at_fermi_level_per_eV_per_atom": 0.35, "unenhanced_sommerfeld_coefficient_mJ_per_K2_per_mol_of_atoms": 0.82, "density_g_per_cm3": 8.31, "volume_Å3_per_atom": 13.55, "magnetic_order": "none", "formation_energy_with_spin_orbit_eV_per_atom": -0.949, "band_gap_with_spin_orbit_eV": 0.0, "states_at_fermi_level_with_spin_orbit_per_eV_per_atom": 0.35, "dimensions_of_bonding": 3, "is_polar": false, "nearest_neighbours_Å": {"Ta–C": 2.18, "Ti–C": 2.18, "Ti–As": 2.59}, "neighbours": {"Ti1 and Ti2": "3 C at 2.18 to 2.21 Å, 3 As at 2.59 to 2.61 Å, 5 Ti at 2.93 to 3.30 Å and 4 Ta at 2.95 to 3.29 Å [TiC₃As₃ octahedron, angles 76 to 96°]", "Ta": "3 C (1 at 2.18 and 2 at 2.21 Å), 3 As (2 at 2.64 and 1 at 2.66 Å), 8 Ti (2 at 2.95, 4 at 3.24 and 2 at 3.29 Å) and 2 Ta at 2.97 and 3.63 Å [TaC₃As₃ octahedron, angles 78 to 96°]", "C1": "2 Ta at 2.18 Å and 4 Ti at 2.21 Å", "C2": "4 Ti (2 at 2.18, 1 at 2.20 and 1 at 2.21 Å) and 2 Ta at 2.21 Å", "As1 and As2": "4 Ti at 2.59 to 2.61 Å and 2 Ta at 2.64 to 2.66 Å"}, "lowest_mixture_of_other_formulas": [{"formula": "TiAs", "space_group": "P6_3/mmc", "share_of_atoms": 0.333, "formation_energy_eV_per_atom": -1.06, "structure_is_from": "the Materials Project"}, {"formula": "TiTaC2", "space_group": "I4_1/amd", "share_of_atoms": 0.333, "formation_energy_eV_per_atom": -0.906, "structure_is_from": "our own calculations"}, {"formula": "TiTaCAs", "space_group": "P6_3mc", "share_of_atoms": 0.333, "formation_energy_eV_per_atom": -0.903, "structure_is_from": "OQMD"}], "energy_above_that_mixture_meV_per_atom": 7}, "notes_on_the_results": {"notes": ["Through its 3 C and 3 As, each Ti shares a face with 1 Ti, edges with 5 Ti and 4 Ta, and corners with 5 Ti (Ti–C/As–Ti 139 to 180°) and 4 Ta. Through its 3 C and 3 As, Ta shares a face with 1 Ta, edges with 8 Ti and 1 Ta, and corners with 8 Ti and 1 Ta (Ta–C–Ta 180°).", "The relaxed crystal is itself among the listed phases, one from OQMD.", "No lower state came from starting with parallel spins."]}, "run_times": {"relaxation_and_ground_state": ["The learned potential PET-MAD, first guess at the structure, which DFT may not use (24 atoms): 17 s on 4 vCPUs (AMD EPYC).", "r²SCAN single point (24 atoms, 32 k-points, spin-polarised): 33 s on 4 vCPUs (AMD EPYC).", "r²SCAN single point, 4 runs (24 atoms): from 8 s (96 k-points, light settings) to 22 s (288 k-points) on 16 vCPUs (AMD EPYC), summing to 57 s.", "r²SCAN relaxation (24 atoms, 144 k-points, 6 steps): 26 s on 16 vCPUs (AMD EPYC).", "r²SCAN single point with band energies (24 atoms, 144 k-points, bands at 194 k-points): 64 s on 16 vCPUs (Intel Xeon).", "r²SCAN single point with density of states (24 atoms, 64 k-points, 512-point k-mesh for the density of states): 19 s on 16 vCPUs (AMD EPYC).", "r²SCAN+SOC single point with density of states (24 atoms, 64 k-points, 512-point k-mesh for the density of states): 1.7 min on 16 vCPUs (AMD EPYC).", "Together these used 75 vCPU-minutes."]}}